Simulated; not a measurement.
{"formula": "AgPO3", "space_group": "P2_1/c", "property": "point defect", "of": {"defect": "Cd on Ag's site"}, "method": {"name": "r²SCAN supercell at one k-point, searched from several starting structures in PBEsol, relaxed in VASP, given its energies by single points in our DFT code, corrected for its size, and set against HSE06's band edges", "program": "VASP 6.6.1 for the supercells' structures, with our DFT code for their energies, our DFT code for the band edges and the permittivity, and pydefect 0.10.1 for the correction", "known_error": "Twenty donors' levels were 0.15 eV from measured ones on average, but the seven deeper than 0.1 eV were 0.4 off and the worst 1.4; formation energies were 0.5 eV off for Schottky and Frenkel pairs, nearly all in halides, and a like calculation of neutral oxygen vacancies was 0.8 eV off. All those tests but the oxygen vacancies' had VASP's energies for the supercells, and not our DFT code's. The cells weren't relaxed again in our DFT code, which would usually change the energies only slightly."}, "notes": ["Charges from +1 to −1 were calculated, in a supercell of 80 atoms whose images lie 10.4 Å apart. There, at one mean-value k-point, away from Γ, VASP relaxed eleven defect structures with PBEsol, and then, with r²SCAN, the best at each charge that the defect held. A relaxation stops, often at its first step in the second functional, once it is predicted to gain under 4 meV more in the first or 8 meV in the second, and that gain is counted. One that runs out of steps may have up to 50 meV left. The size correction (after Kumagai and Oba) uses a static permittivity of 7.1 to 10.5 by axis.", "The remaining notes are on the crystal's structure and ground state.", "A crystal with this formula and space group has been made, but this one began from another, predicted structure, and needn't have the same arrangement of atoms.", "r²SCAN puts Cu's and Ag's filled d levels too high, so such a compound's gap is typically 0.8 to 1.5 eV too narrow, and can close."], "caution": "Some of these results are doubtful; see the notes after them.", "structure": {"cell": {"a": 5.825, "b": 4.278, "c": 11.272, "beta": 109.72}, "sites": [["Ag", "4e", 0.1685, 0.139, 0.4222], ["P", "4e", 0.3563, 0.6277, 0.6709], ["O", "4e", 0.1174, 0.4928, 0.6679], ["O", "4e", 0.4335, 0.6309, 0.2868], ["O", "4e", 0.3842, 0.7256, 0.0565]], "relaxed_in": "r²SCAN", "starting_structure": "a calculated one from the Alexandria database"}, "values": {"host_band_gap_eV": 3.82, "stable_charges": null, "transition_levels": [{"charges": "+1/0", "above_valence_band_eV": null, "below_conduction_band_eV": null}, {"charges": "0/-1", "above_valence_band_eV": null, "below_conduction_band_eV": null}], "formation_energy_with_fermi_level_at_valence_band_top_eV": {"+1": -0.63, "0": null, "-1": 5.93}, "formation_energy_with_fermi_level_in_mid_gap_eV": null, "growth_for_these_energies": {"favours_the_defect": "most", "chemical_potentials_from_elements_at_0_K_eV": {"Cd": -2.65, "Ag": 0.0}, "in_equilibrium_with": ["elemental Ag", "solid CdP₂O₆ from the Materials Project"]}, "unpaired_electrons": {"+1": 0, "0": 1, "-1": 0}}, "ground_state": {"method": "r²SCAN", "program": "our DFT code", "energy_above_hull_meV_per_atom": 14, "magnetic_order": "none"}, "notes_on_the_results": {"notes": ["Aligned by the mean electrostatic potential, HSE06's valence-band top lies 0.89 eV below r²SCAN's, and its conduction-band bottom 0.42 eV above r²SCAN's, whose gap is 2.51 eV with the supercell's settings. Unless it is said below, a deep level stays put while those edges move, so its depth changes by that edge's shift.", "The formation energies and levels are from single points in our DFT code with r²SCAN, at the same k-point, on the structures that VASP relaxed: the perfect cell's and the defect's at charges of +1, 0 and −1, and also as the trapped electron distorts it. The elements' energies are our DFT code's too, as the chemical potentials are. The structures, the spins, the orbitals that decide which states count and the relaxation that follows a capture are VASP's. So are r²SCAN's own gap and band edges above.", "The charges' crossing (+1/−1) lies 3.28 eV above the valence-band top.", "At a charge of +1, it has 5 O at 2.16 to 2.52 Å, where Ag had 3 O at 2.24 to 2.56 Å, and lies 0.6 Å off the site. At a charge of −1, it has 5 O at 2.49 to 3.00 Å and 1 Ag at 2.76 Å, where Ag had 5 O at 2.24 to 3.16 Å, and lies 0.3 Å off the site. At a charge of 0 the defect has the localised electron. 42% of its orbital is on one Cd, with 16% on one Ag and 14% in all on two O nearby. The Cd's 5 bonds to O, of 2.16 to 2.52 Å, lengthen by between 0.14 and 0.40 Å. The Cd moves 0.36 Å relative to those neighbours.", "The following capture's numbers are only for information, and aren't settled, since the energy of one of its two charges isn't. At a charge of 0 the defect can capture a hole from the valence-band top, which frees 2.82 eV. The atoms then move, by 9.4 amu^½ Å in mass-weighted distance, and give 1.41 eV to phonons, so the emission peaks at 1.41 eV. Of that relaxation, 0.39 eV is the correction for the cell's size, mostly for the ions' polarisation beyond it. The motion and its forces are only those within the cell. By the forces that set off that motion, the phonons' mean energy is 44 meV, and so the Huang–Rhys factor is 32. That makes the band 0.59 eV wide at half its height in the cold, and 0.71 eV at 300 K. The two states' parabolas cross 0.35 eV up, which is the classical barrier to capture without light. Any error in HSE06's gap passes into these energies.", "At a charge of 0 the electron is loosely trapped. In our tests such ones came out up to 1.1 eV deeper than in HSE06, so that charge's energy and levels aren't settled. That charge may be the lowest in mid-gap, so the energy there isn't settled.", "These numbers aren't settled, and are only for information. The charges that came out stable are +1, 0 and −1. With the Fermi level at the valence-band top, the formation energy came out at 2.19 eV at a charge of 0. A localised carrier's energy is from an orbital of the distorted cell without it, and moves with its band edge from r²SCAN to HSE06. Counted from the valence-band top, the runs put the level (+1/0) at 2.82 eV and the level (0/−1) at 3.74 eV. In mid-gap the formation energy came out at 1.28 eV.", "O₂ is taken as no richer than at 1000 K and 1 bar, and all else is at 0 K. With the Fermi level less than 0.63 eV above the valence-band top its energy is below zero, so it would form until it had pushed the Fermi level back.", "Only the nearest neighbours are listed, so longer bonds may be left out. HSE06 often makes so wide a gap too narrow, by a few tenths of an eV or, in the widest, by over 2 eV, so levels may lie further from one edge or both than is given, and one just inside the true gap may be missed. The edges' error also passes into the formation energies of charged states, and of those with a shallow or localised carrier.", "The remaining notes are on the crystal's structure and ground state.", "The crystal's relaxation moved far from the starting structure.", "The crystal lies 14 meV per atom above another structure of this formula, a measured one (COD 2229539) in space group P2_1/c too but with its atoms arranged differently."]}, "run_times": {"this_property": ["Our DFT code, r²SCAN single point (20 atoms, 36 k-points): 13 s on 4 vCPUs (Intel Xeon).", "Our DFT code, r²SCAN single point (20 atoms, 150 k-points): 10 s on 16 vCPUs (Intel Xeon).", "Our DFT code, HSE06 single point (20 atoms, 40 k-points): 70 s on 16 vCPUs (Intel Xeon).", "Our DFT code, r²SCAN single point with band energies (20 atoms, 80 k-points, bands at 4 k-points): 25 s on 4 vCPUs (Intel Xeon).", "Our DFT code, r²SCAN DFPT Γ-point phonons, permittivity and Born charges with their ground state (20 atoms, 60 k-points, further k-points of its own for the field's response): 87 s on 16 vCPUs (Intel Xeon).", "pydefect, finite-size charge corrections, 16 runs: 1 to 6 s each on 4 vCPUs (AMD EPYC), summing to 30 s.", "Our DFT code, r²SCAN single point, 5 runs (80 atoms, 1 k-point): from 24 s (charged cell) to 55 s (spin-polarised) on 4 vCPUs (Intel Xeon), summing to 2.8 min.", "Our DFT code, r²SCAN single point with band energies (20 atoms, 80 k-points, bands at 14 k-points): 15 s on 4 vCPUs (Intel Xeon).", "Its runs, timed or not, include those on the perfect crystal, and any on an element, but not those behind its hull of competing phases."]}}